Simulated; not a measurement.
{"formula": "K2NbBr6", "space_group": "P2_1/c", "property": "relaxed structure and formation energy", "method": {"name": "r²SCAN+rVV10", "program": "dft"}, "notes": ["The hull is built from a list of measured and predicted phases of these elements, in the same method. Most of those were relaxed by a learned potential and then loosely by DFT, which in a few left the potential's cell as it was.", "In our tests the cohesive energies of 22 transition metals missed by 0.4 eV per atom on average, and a compound carries its elements' errors in proportion.", "A label such as Br1 counts that element's sites, in the structure's order.", "The formation energy is relative to bcc K, bcc Nb and solid Br₂.", "Without a U, the gap in r²SCAN+rVV10 of a compound with moments on an open d shell can be several times too narrow.", "r²SCAN+rVV10 can choose the wrong magnetic order, or give one to a crystal that really has none."], "values": {"formation_energy_eV_per_atom": -1.496, "energy_above_hull_meV_per_atom": 0, "cohesive_energy_eV_per_atom": 3.44, "band_gap_eV": 0.34, "gap_is_direct": false, "least_direct_gap_eV": 0.49, "density_g_per_cm3": 3.84, "volume_Å3_per_atom": 31.29, "magnetic_order": "ferromagnetic", "kind_of_order_is_decided_in_this_method": true, "net_moment_μB_per_formula_unit": 1.0, "dimensions_of_bonding": 3, "is_polar": false, "nearest_neighbours_Å": {"Nb–Br": 2.56, "K–Br": 3.28}, "neighbours": {"K": "8 Br at 3.28 to 3.52 Å [1 more Br at 4.08 Å]", "Nb": "6 Br (2 at 2.56, 2 at 2.59 and 2 at 2.60 Å) [NbBr₆ octahedron]", "Br1": "1 Nb at 2.56 Å and 2 K at 3.33 Å", "Br2": "1 Nb at 2.60 Å and 3 K (1 at 3.34, 1 at 3.45 and 1 at 3.47 Å)", "Br3": "1 Nb at 2.59 Å and 3 K (1 at 3.28, 1 at 3.43 and 1 at 3.52 Å)"}, "lowest_mixture_of_other_formulas": [{"formula": "NbBr4", "space_group": "C2/m", "share_of_atoms": 0.556, "formation_energy_eV_per_atom": -1.057, "structure_is_from": "the Materials Project"}, {"formula": "KBr", "space_group": "Fm-3m", "share_of_atoms": 0.444, "formation_energy_eV_per_atom": -1.979, "structure_is_from": "the Materials Project"}], "energy_above_that_mixture_meV_per_atom": -29}, "structure": {"cell": {"a": 7.34, "b": 7.575, "c": 12.518, "beta": 125.99}, "sites": [["K", "4e", 0.2669, 0.0661, 0.7497], ["Nb", "2a", 0, 0, 0], ["Br", "4e", 0.1789, 0.0021, 0.2478], ["Br", "4e", 0.2307, 0.718, 0.0338], ["Br", "4e", 0.3214, 0.1966, 0.0369]], "relaxed_in": "r²SCAN+rVV10", "before_relaxation": {"source": "a calculated one from the Alexandria database", "space_group": "P2_1/c", "cell": {"a": 7.537, "b": 8.022, "c": 12.783, "beta": 125.1}, "sites": [["K", "4e", 0.2733, 0.0791, 0.7503], ["Nb", "2a", 0, 0, 0], ["Br", "4e", 0.1639, 0.0098, 0.2421], ["Br", "4e", 0.2156, 0.7269, 0.0362], ["Br", "4e", 0.3243, 0.1788, 0.0402]]}}, "notes_on_the_results": {"notes": ["DFT reaches this structure both by itself and after a learned potential has taken the relaxation's first steps. No distortion of lower symmetry was looked for, except any that an order of spins or orbitals brings, so the crystal may be unstable against one.", "Another structure of this formula, one built by analogy with a form of K₂NbCl₆, in space group P4/mnc, lies 2 meV per atom above the crystal, which counts as a tie, and has nearly the same volume.", "The band gap is indirect, from the zone-boundary point k = (0.5, 0.5, −1) to Γ. Both edges of the gap belong to the majority spin. The least direct gap within one spin lies at a point near k = (0.27, 0.33, −0.35). Here k is in the reciprocal axes of the conventional cell."], "on_the_method": {"known_error": "On compounds with a large volume per atom in our tests, it missed measured formation enthalpies by 0.06 eV per atom and volumes by 1.7% on average. Its competing phases and elements may have used any of our builds. Put on one zero, their energies agreed within 0.13 meV per atom in nine of ten, but about one magnetic run in fifty ended in another state."}}, "run_times": {"relaxation_and_ground_state": ["The learned potential PET-MAD, first guess at the structure, which DFT may not use (18 atoms): 12 s on 4 vCPUs (AMD EPYC).", "r²SCAN+rVV10 single point, 18 runs (spin-polarised): from 9 s (18 atoms, 18 k-points) to 2.6 min (36 atoms, 40 k-points) on 16 vCPUs, summing to 11 min.", "r²SCAN+rVV10 single point (18 atoms, 24 k-points, light settings): 25 s on 4 vCPUs (Intel Xeon).", "r²SCAN+rVV10 relaxation, 3 runs (18 atoms, spin-polarised): from 15 s (18 k-points, 7 steps) to 47 s (36 k-points, 6 steps) on 16 vCPUs (AMD EPYC), summing to 78 s.", "r²SCAN+rVV10 single point with band energies, 3 runs (18 atoms, 80 k-points, spin-polarised): from 29 s (bands at 30 k-points) to 76 s (bands at 96 k-points) on 16 vCPUs, summing to 2.5 min.", "Together these used 3.9 vCPU-hours."]}}